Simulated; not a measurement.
{"formula": "Li4P2S6", "space_group": "P-3m1", "property": "spin–orbit splittings at the band edges", "method": {"name": "r²SCAN with spin–orbit coupling", "program": "dft", "known_error": "In our tests on 11 semiconductors with no atom heavier than tellurium, r²SCAN's split-off energies were typically 5% under the measured ones (in Carrier and Wei, arXiv:cond-mat/0403409), while its gaps are usually too narrow, and its spin splittings have had only one test against measurement (Sakano et al., arXiv:1205.3005)."}, "notes": ["The bands, and so the gap, were made self-consistent with spin–orbit coupling, with no atom moved.", "The crystal has an inversion, which with time reversal keeps every level twofold, so no band's spins are split.", "Coordinates of k are in the reciprocal axes of the conventional cell.", "The remaining notes are on the crystal's structure and ground state.", "The gap in r²SCAN is typically 20 to 30% too narrow, by our tests."], "caution": "The crystal's structure or ground state is in some doubt; see the notes after the results.", "structure": {"cell": {"a": 10.541, "c": 6.608}, "sites": [["Li", "6g", 0.3331, 0, 0], ["Li", "6h", 0.3335, 0, 0.5], ["P", "2c", 0, 0, 0.3302], ["P", "2d", "1/3", "2/3", 0.1654], ["P", "2d", "1/3", "2/3", 0.8239], ["S", "6i", 0.1082, 0.8918, 0.7412], ["S", "6i", 0.2253, 0.7747, 0.2392], ["S", "6i", 0.4416, 0.5584, 0.7534]], "relaxed_in": "r²SCAN", "starting_structure": "a calculated one from the Materials Cloud three-dimensional crystals database, as copied in the data set Massive Atomic Diversity"}, "values": {"r²SCAN_gap_without_the_coupling_eV": 3.06, "r²SCAN_gap_with_the_coupling_eV": 3.06, "valence_top_at": "Γ", "conduction_bottom_at": "near k = (0, 0, 0.29)", "valence_spin_splitting_meV": 0, "valence_spin_splitting_coefficient_α_eV_Å": 0, "conduction_spin_splitting_meV": 0, "conduction_spin_splitting_coefficient_α_eV_Å": 0}, "measured": ["Measured on Li4P2S6 (trigonal P321): band gap 3.74 eV (powder, diffuse reflectance spectroscopy)."], "ground_state": {"method": "r²SCAN", "program": "dft", "energy_above_hull_meV_per_atom": 0, "magnetic_order": "none"}, "notes_on_the_results": {"notes": ["Without the coupling, neither edge is a threefold level that lies clear of the other bands, so no split-off energy is given.", "The remaining notes are on the crystal's structure and ground state.", "Learned potentials relaxed some other structures of this formula and put them higher, and DFT didn't calculate them, so one may still be lower."]}, "run_times": {"this_property": ["r²SCAN+SOC single point with band energies (36 atoms, 18 k-points, with a search for the band edges over many further k-points): 23 s on 16 vCPUs (AMD EPYC)."]}}